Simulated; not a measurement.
{"formula": "NaTbP4O12", "space_group": "P2_1/c", "property": "Bader charges", "method": {"name": "r²SCAN, with Bader's analysis of the density", "program": "our DFT code", "known_error": "In our tests on ten compounds of lanthanides with 4f in the core, our DFT code's charge on the lanthanide was 0.03 to 0.08 e higher than VASP's, and no other element's differed by more."}, "notes": ["Sites are numbered by element in the order of the structure's list, and are given only where an element's atoms differ by 0.05 e or more.", "A Bader charge is not an oxidation state: in a salt it's usually smaller, and in an alloy it also counts how the atoms share the space.", "Our own script averages the atoms' charges, and gives any maximum of the density on a bond between two like atoms of a non-metal or metalloid to those atoms.", "The remaining notes are on the crystal's structure and ground state.", "Tb is calculated as trivalent, with its 4f electrons held in the core, so their moment and levels are left out. Its PAW file is pslibrary's, regenerated with an added f projector that was set by agreement with VASP.", "Tb's filled 4f level can really lie above the anions' bands, and narrow the gap greatly.", "The gap in r²SCAN is usually too narrow, unless a real 4f level lies inside it."], "values": {"mean_charges_e": {"Na": 0.91, "Tb": 2.39, "P": 3.88, "O": -1.57}, "charges_of_unlike_sites_e": {"O1": -1.61, "O2": -1.61, "O3": -1.55, "O4": -1.55, "O5": -1.56, "O6": -1.55, "O7": -1.61, "O8": -1.55, "O9": -1.56, "O10": -1.6, "O11": -1.55, "O12": -1.55}, "mean_basin_volumes_Å3": {"Na": 8.9, "Tb": 13.6, "P": 2.8, "O": 15.7}}, "structure": {"cell": {"a": 7.167, "b": 13.027, "c": 12.026, "beta": 125.93}, "sites": [["Na", "4e", 0.0624, 0.2226, 0.0627], ["Tb", "4e", 0.4632, 0.2187, 0.9767], ["P", "4e", 0.0058, 0.6028, 0.2565], ["P", "4e", 0.1126, 0.6151, 0.7362], ["P", "4e", 0.3441, 0.6288, 0.1963], ["P", "4e", 0.4316, 0.0911, 0.7005], ["O", "4e", 0.074, 0.5126, 0.7909], ["O", "4e", 0.0943, 0.6269, 0.1649], ["O", "4e", 0.0989, 0.3517, 0.3979], ["O", "4e", 0.1931, 0.6101, 0.4068], ["O", "4e", 0.2041, 0.1669, 0.2961], ["O", "4e", 0.22, 0.8109, 0.3519], ["O", "4e", 0.2936, 0.5807, 0.7065], ["O", "4e", 0.3297, 0.712, 0.1065], ["O", "4e", 0.346, 0.163, 0.5835], ["O", "4e", 0.3519, 0.5216, 0.1347], ["O", "4e", 0.3633, 0.1111, 0.794], ["O", "4e", 0.4757, 0.1328, 0.153]], "relaxed_in": "r²SCAN", "starting_structure": "a measured one from the Crystallography Open Database"}, "ground_state": {"method": "r²SCAN", "program": "our DFT code", "energy_above_hull_meV_per_atom": 0, "magnetic_order_without_4f_moments": "none"}, "notes_on_the_results": {"notes": ["The basins leave out 2% of the cell, where the density is under 0.001 electrons per bohr³."]}, "run_times": {"this_property": ["Our DFT code, r²SCAN single point with Bader charges (72 atoms, 54 k-points): 81 s on 16 vCPUs (AMD EPYC)."]}}